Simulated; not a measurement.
{"formula": "C15H30O4", "space_group": "P1", "property": "spin–orbit splittings at the band edges", "method": {"name": "r²SCAN with spin–orbit coupling", "program": "dft", "known_error": "In our tests on 11 semiconductors with no atom heavier than tellurium, r²SCAN's split-off energies were typically 5% under the measured ones (in Carrier and Wei, arXiv:cond-mat/0403409), while its gaps are usually too narrow, and its spin splittings have had only one test against measurement (Sakano et al., arXiv:1205.3005)."}, "notes": ["The bands, and so the gap, were made self-consistent with spin–orbit coupling, with no atom moved.", "Coordinates of k are in the reciprocal axes of the conventional cell.", "The remaining notes are on the crystal's structure and ground state.", "In a crystal of molecules, the gap in r²SCAN+rVV10 was typically 35 to 45% narrower than by G₀W₀ in our tests."], "values": {"r²SCAN_gap_without_the_coupling_eV": 5.78, "r²SCAN_gap_with_the_coupling_eV": 5.78, "valence_top_at": "near k = (0.33, 0.42, 0)", "conduction_bottom_at": "Γ", "valence_spin_splitting_meV": 0, "valence_spin_splitting_coefficient_α_eV_Å": "under 0.05", "conduction_spin_splitting_meV": 0, "conduction_spin_splitting_coefficient_α_eV_Å": "under 0.05"}, "structure": {"cell": {"a": 6.833, "b": 7.325, "c": 7.676, "alpha": 91.21, "beta": 109.72, "gamma": 99.46}, "sites": [["C", "1a", 0, 0, 0], ["C", "1a", 0.002, 0.3511, 0.1892], ["C", "1a", 0.0481, 0.1133, 0.4305], ["C", "1a", 0.1143, 0.1878, 0.9681], ["C", "1a", 0.1605, 0.884, 0.1069], ["C", "1a", 0.1905, 0.3291, 0.1352], ["C", "1a", 0.4189, 0.491, 0.7491], ["C", "1a", 0.4754, 0.8442, 0.7339], ["C", "1a", 0.5356, 0.6604, 0.6921], ["C", "1a", 0.6565, 0.9902, 0.7214], ["C", "1a", 0.6909, 0.1816, 0.2569], ["C", "1a", 0.7743, 0.6935, 0.8018], ["C", "1a", 0.8571, 0.9039, 0.8071], ["C", "1a", 0.8938, 0.5719, 0.7286], ["C", "1a", 0.9054, 0.1668, 0.2457], ["H", "1a", -0.0082, -0.0313, 0.4474], ["H", "1a", 0.0069, 0.2456, 0.8517], ["H", "1a", 0.0529, 0.577, 0.8277], ["H", "1a", 0.0423, 0.2001, 0.545], ["H", "1a", 0.0839, 0.7547, 0.1419], ["H", "1a", 0.2131, 0.128, 0.4409], ["H", "1a", 0.245, 0.1618, 0.9248], ["H", "1a", 0.2544, 0.8506, 0.0243], ["H", "1a", 0.2599, 0.4632, 0.1013], ["H", "1a", 0.2692, 0.9594, 0.2364], ["H", "1a", 0.2499, 0.4708, 0.6717], ["H", "1a", 0.3137, 0.2876, 0.2525], ["H", "1a", 0.3191, 0.8585, 0.639], ["H", "1a", 0.3496, 0.5988, 0.4323], ["H", "1a", 0.446, 0.5073, 0.8977], ["H", "1a", 0.4753, 0.3662, 0.7204], ["H", "1a", 0.4737, 0.8503, 0.8759], ["H", "1a", 0.5875, 0.2158, 0.1235], ["H", "1a", 0.6329, 1.0127, 0.5761], ["H", "1a", 0.6174, 0.0495, 0.2905], ["H", "1a", 0.6486, 0.6771, 0.3352], ["H", "1a", 0.6672, 0.1233, 0.7936], ["H", "1a", 0.7062, 0.2892, 0.3636], ["H", "1a", 0.7493, 0.7925, 0.2039], ["H", "1a", 0.7854, 0.6589, 0.9424], ["H", "1a", 0.8126, 0.4271, 0.7013], ["H", "1a", 0.9087, 0.6179, 0.5987], ["H", "1a", 0.8795, 0.3891, 0.0674], ["H", "1a", 0.9561, 0.9237, 0.7204], ["H", "1a", 0.9421, 0.5601, 0.3157], ["O", "1a", 0.0611, 0.4937, 0.336], ["O", "1a", 0.5021, 0.6363, 0.496], ["O", "1a", 0.7227, 0.6699, 0.2468], ["O", "1a", 0.8562, 0.0206, 0.0989]], "relaxed_in": "r²SCAN+rVV10", "starting_structure": "a measured one from the Crystallography Open Database"}, "ground_state": {"method": "r²SCAN+rVV10", "program": "dft", "energy_above_hull_meV_per_atom": 86, "magnetic_order": "none"}, "notes_on_the_results": {"notes": ["Without the coupling, neither edge is a threefold level that lies clear of the other bands, so no split-off energy is given.", "Spins at the valence edge: the band's two branches lie within 1 meV of each other. Near the zone-boundary point k = (0.5, −0.5, 0) they have no splitting that is linear in k, or one with a coefficient under 0.05 eV Å.", "Spins at the conduction edge: the band's two branches lie within 1 meV of each other. Near Γ they have no splitting that is linear in k, or one with a coefficient under 0.05 eV Å.", "The remaining notes are on the crystal's structure and ground state.", "Its volume ends 8% smaller than in the measured structure from which it began. The calculation leaves out thermal and zero-point expansion."]}, "run_times": {"this_property": ["r²SCAN single point, 2 runs (49 atoms): 11 s (36 k-points) and 17 s (120 k-points) on 16 vCPUs (AMD EPYC).", "r²SCAN single point with band energies, 2 runs (49 atoms, 36 k-points): 16 s (bands at 37 k-points) and 28 s (bands at 117 k-points) on 16 vCPUs (AMD EPYC).", "r²SCAN+SOC single point with band energies (49 atoms, 36 k-points, with a search for the band edges over many further k-points): 69 s on 16 vCPUs (AMD EPYC).", "Together these used 38 vCPU-minutes."]}}